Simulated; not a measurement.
{"formula": "YbFeO3", "space_group": "Pnma", "property": "effective masses", "method": {"name": "r²SCAN+U without spin–orbit coupling or phonons, as the bare bands' conductivity masses, averaged over each edge's carriers at 300 K", "program": "The DFT code and BoltzTraP2 26.3.1"}, "notes": ["A carrier's mass is the harmonic mean over directions.", "The distance to the next band is the least at one k-point, among the states within 0.1 eV of the edge.", "Spin–orbit coupling on its heavy atoms can change the masses markedly.", "The moments are held in their order, which a real crystal may have lost at 300 K. Another order, even of nearly the same energy, can halve or double a heavy mass.", "Values are capped at 50 mₑ. A heavier mass is only rough, and the interpolation's noise can make it far too light.", "These masses can depend strongly on the U, and with the same U two codes differed by a quarter in one of our tests. Real carriers in such a crystal may hop as small polarons, which are left out.", "Coordinates of k are in the reciprocal axes of the conventional cell.", "The remaining notes are on the crystal's structure and ground state.", "A real form can lie above another if it is made at high pressure or temperature. DFT can also misrank two forms, as r²SCAN puts rutile above anatase, and hcp Co above bcc.", "r²SCAN binds trivalent Yb too weakly, by about 0.6 eV for each Yb atom beyond its usual error, and divalent YbCl₂ by 0.4, in our tests against measurement. It also puts Yb's filled 4f levels too high, which narrows the gap of a compound of divalent Yb or closes it.", "Beside the open 4f shell of trivalent Ce, Eu or Yb, the gap in r²SCAN+U usually opens at the 4f levels, and was 4 to 8 times too narrow in our tests on five oxides.", "r²SCAN+U can choose the wrong magnetic order, or give one to a crystal that really has none."], "caution": "Some of these results are doubtful; see the notes after them.", "values": {"electron_mass_mₑ": "over 50", "electron_masses_by_direction_mₑ": {"along a": 42, "along b": "over 50", "along c": "over 50"}, "electron_density_of_states_mass_mₑ": 35, "effective_density_of_conduction_states_at_300_K_per_cm3": 5.2e+21, "conduction_bottom_at": "zone-boundary point k = (0, 0, 0.5)", "distance_to_the_next_conduction_band_of_its_spin_eV": 0.0, "hole_mass_mₑ": 4.3, "hole_masses_by_direction_mₑ": {"along a": 2.7, "along c": 5.1, "along b": 7.4}, "hole_density_of_states_mass_mₑ": 6.9, "effective_density_of_valence_states_at_300_K_per_cm3": 4.5e+20, "valence_top_at": "zone-boundary point k = (0, 0.5, 0.5)", "distance_to_the_next_valence_band_of_its_spin_eV": 0.0}, "structure": {"cell": {"a": 5.561, "b": 7.58, "c": 5.237}, "sites": [["Yb", "4c", 0.0703, 0.25, 0.4783], ["Fe", "4a", 0, 0, 0], ["O", "4c", 0.4537, 0.25, 0.6215], ["O", "8d", 0.1947, 0.5624, 0.691]], "relaxed_in": "r²SCAN+U (U = 2.5 eV on Fe)", "starting_structure": "a measured one from the Crystallography Open Database"}, "ground_state": {"method": "r²SCAN+U", "program": "dft", "energy_above_hull_meV_per_atom": 16, "magnetic_order": "antiferromagnetic", "kind_of_order_is_decided_in_this_method": false}, "notes_on_the_results": {"notes": ["Electrons, whose edge lies at the zone-boundary point k = (0, 0, 0.5): 42.2 mₑ along a, 250 along b and 460 along c, with a harmonic mean of 100. Their density-of-states mass, with all bands and valleys, is 34.8 mₑ. At the edge's own wavevector, the next band of its spin lies 0.09 eV higher. Among the states within 0.1 eV of the edge, that vertical distance falls to zero.", "HSE06 puts the conduction bottom at zone-boundary point k = (0, 0.5, 0.5), so the electrons' masses may differ from these.", "The gap of these bands, 0.57 eV, is well under HSE06's, 3.66, but HSE06 can overstate the gaps of such compounds, so either may be the nearer.", "The real crystal may be a metal, without these band edges.", "The remaining notes are on the crystal's structure and ground state.", "The crystal lies 16 meV per atom above another structure of this formula, one built by analogy in space group P6_3cm.", "The magnetic order is undecided, since the lowest states are too close to rank with confidence.", "The gap depends on the order: in r²SCAN+U and on the same k-points, another state, with a net moment of 1.0 μB per formula unit, has a gap that is 0.07 eV narrower.", "In its magnetic order, a distortion shifts atoms by up to 0.03 Å, which is averaged out in the structure that is given."], "on_the_method": {"known_error": "We have no test on magnets or on bands as narrow as its electrons' and holes', whose masses depend strongly on the functional and the U, and whose real carriers often hop as small polarons."}}, "run_times": {"this_property": ["r²SCAN+U single point with band energies, 6 runs (20 atoms, 200 k-points, spin-polarised): from 26 min (bands at 78 k-points) to 34 min (bands at 320 k-points) on 16 vCPUs (AMD EPYC), summing to 2.8 h.", "BoltzTraP2, band interpolation and Boltzmann transport (20 atoms, 16 bands, 633 irreducible k-points): 33 s on 4 vCPUs (AMD EPYC).", "Together these used 45 vCPU-hours."]}}